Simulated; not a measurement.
{"formula": "NdBi2O4I", "space_group": "P4/mmm", "property": "point defect", "of": {"defect": "Bi vacancy"}, "method": {"name": "r²SCAN supercell at one k-point, searched from several starting structures in PBEsol, corrected for its size, and set against HSE06's band edges", "program": "VASP 6.6.1, with our DFT code for the band edges and the permittivity, and pydefect 0.10.1 for the correction"}, "notes": ["Charges from +3 to −3 were calculated, in a supercell of 64 atoms whose images lie 11.3 Å apart. There, at one mean-value k-point, away from Γ, VASP relaxed 42 defect structures with PBEsol, and then, with r²SCAN, the best at each charge that the defect held. A relaxation stops, often at its first step in the second functional, once it is predicted to gain under 4 meV more in the first or 8 meV in the second, and that gain is counted. One that runs out of steps may have up to 50 meV left. The size correction (after Kumagai and Oba) uses a static permittivity of 17 to 37 by axis.", "Only the nearest neighbours are listed, so longer bonds may be left out.", "The remaining notes are on the crystal's structure and ground state.", "Nd is calculated as trivalent, with its 4f electrons held in the core, so their moment and levels are left out. Its PAW file is pslibrary's, regenerated with an added f projector that was set by agreement with VASP.", "The gap in r²SCAN is typically 20 to 30% too narrow, by our tests.", "With spin–orbit coupling a gap in r²SCAN is usually too narrow, so it needn't be nearer the real one than the gap without.", "The ground state's values with spin–orbit coupling are our DFT code's without it, plus the changes that VASP finds in r²SCAN, since our DFT code can't add it with our PAW files that hold 4f electrons in the core."], "caution": "Some of these results are doubtful; see the notes after them.", "values": {"stable_charges": null, "transition_levels": null, "formation_energy_with_fermi_level_at_valence_band_top_eV": null, "formation_energy_with_fermi_level_in_mid_gap_eV": null}, "structure": {"cell": {"a": 3.978, "c": 9.744}, "sites": [["Nd", "1a", 0, 0, 0], ["Bi", "2h", 0.5, 0.5, 0.2587], ["O", "4i", 0, 0.5, 0.1499], ["I", "1b", 0, 0, 0.5]], "relaxed_in": "r²SCAN", "starting_structure": "a measured one from the Crystallography Open Database"}, "ground_state": {"method": "r²SCAN", "program": "our DFT code", "energy_above_hull_meV_per_atom": 0, "magnetic_order_without_4f_moments": "none"}, "notes_on_the_results": {"notes": ["The band edges are HSE06's, by our DFT code, 2.0 eV apart. Aligned by the mean electrostatic potential, HSE06's valence-band top lies 0.35 eV below r²SCAN's, and its conduction-band bottom 0.09 eV above r²SCAN's, whose gap is 1.60 eV with the supercell's settings. These values leave out spin–orbit coupling, which narrows the ground state's gap by 0.34 eV. The 4f electrons of Nd are held in the core, so any band edge, level or trapping that they would bring is left out. Unless it is said below, a deep level stays put while those edges move, so its depth changes by that edge's shift.", "The defect's levels aren't settled, since at a charge of +2 and +1 a run didn't finish or didn't settle.", "The study goes on without counting those runs of the defect, so none of the numbers below is settled. That leaves no calculated state at a charge of +1, though one there may be stable. It may lie far lower, so any formation energy below may be far too high, and any charge beyond those that were calculated is a guess. As the Fermi level rises through the gap, the defect's charge goes from +2 to 0, then −3. (+2/0) isn't settled: at a charge of +1, a state that holds its electron may be missing. Whatever that state's energy, the charges +2 and 0 cross 0.43 eV above the valence-band top and 1.61 eV below the conduction-band bottom. The charge of 0 may not be stable at all, since the state at a charge of +1 may lie lower. (0/−3) lies 0.58 eV above the valence-band top and 1.47 eV below the conduction-band bottom. It takes more than one electron at once (negative U), and there the charge −1 lies 0.51 eV higher and −2 lies 0.09 eV higher with its hole self-trapped (and its self-interaction taken out).", "At a charge of −3, its 4 nearest O (at first 2.25 Å away) move about 0.35 Å outwards. At a charge of 0, with one unpaired electron and 92% of the atoms' spin on two O, one O atom nearby moves 1.3 Å towards the site, and then has 1 O at 1.35 Å. At a charge of +2, with one unpaired electron and 90% of the atoms' spin on three O, one O atom nearby moves 2.7 Å, into the empty site, and then has 2 O at 1.36 Å.", "Formation energy, not settled: 3.56 eV with the Fermi level in mid-gap (4.04 eV at the valence-band top and 0.50 eV at the conduction-band bottom), under the conditions of growth that favour the defect most, with a chemical potential, counted from the element at 0 K, of −1.21 eV for Bi, in equilibrium with I₂ gas at 1000 K and 1 bar and solid Nd₃Bi₅O₁₂ (structure by analogy). Under the conditions that favour it least, it costs 1.21 eV more. The competing phases have Nd only as trivalent, so a real phase with another valence could raise the defect's least cost.", "At a charge of −2 the defect can capture an electron from the conduction-band bottom, which frees 1.55 eV. Its luminescence isn't settled, since its levels aren't, so these numbers are only for information. The atoms then move, by 3.1 amu^½ Å in mass-weighted distance, and give 0.96 eV to phonons, so the emission peaks at 0.59 eV. Of that relaxation, 0.25 eV is the correction for the cell's size, mostly for the ions' polarisation beyond it. The motion and its forces are only those within the cell. By the forces that set off that motion, the phonons' mean energy is 39 meV, and so the Huang–Rhys factor is 24. That makes the band 0.46 eV wide at half its height in the cold, and 0.57 eV at 300 K. The two states' parabolas cross 0.09 eV up, which is the classical barrier to capture without light. Any error in HSE06's gap passes into these energies. This capture is at the level (−2/−3), 0.49 eV above the valence-band top and 1.55 eV below the conduction-band bottom. That isn't among the levels above, since the state at a charge of −2 misses being stable by 0.09 eV where it comes nearest. In that state the hole traps itself. 73% of its orbital is on one O. The O's bond to Bi, of 2.08 Å, lengthens by 0.17 Å, and its 2 bonds to Nd, of 2.31 Å, lengthen by 0.15 Å. The O moves 0.24 Å relative to those neighbours.", "At a charge of +2 at least one starting structure didn't settle, or rearranged the whole cell, and is left out. At a charge of −1 or above, the vacancy's holes can bond the anions around it in many ways. So further starting structures brought those anions together, or moved one towards the empty site. The most promising new structures, if any, were also relaxed in r²SCAN, and count where it finds them clearly lower. A still lower one isn't ruled out.", "The remaining notes are on the crystal's structure and ground state.", "The ground state's band edges weren't searched for again with spin–orbit coupling, so its gap with that may be too wide."], "on_the_method": {"known_error": "This sort of defect wasn't checked systematically, but donors' levels deeper than 0.1 eV were 0.4 eV from measured ones on average, and anion vacancies' 0.6 eV; formation energies were 0.5 eV off for Schottky and Frenkel pairs, nearly all in halides, and a like calculation of neutral oxygen vacancies was 0.8 eV off."}}, "run_times": {"this_property": ["Our DFT code, r²SCAN single point, 2 runs (8 atoms): 6 s (64 k-points) and 10 s (256 k-points) on 4 vCPUs (Intel Xeon).", "Our DFT code, HSE06 single point with band energies (8 atoms, 64 k-points, bands at 1 k-point): 30 s on 16 vCPUs (Intel Xeon).", "Our DFT code, r²SCAN single point with band energies (8 atoms, 150 k-points, bands at 4 k-points): 7 s on 4 vCPUs (Intel Xeon).", "Our DFT code, r²SCAN DFPT Γ-point phonons, permittivity and Born charges with their ground state (8 atoms, 100 k-points, 400-point k-mesh for the field's response in a reduced basis, 864-point k-mesh for the sum of the electric susceptibility): 2.0 min on 16 vCPUs (AMD EPYC).", "pydefect, finite-size charge corrections, 49 runs: 2 to 4 s each on 4 vCPUs, summing to 2.0 min.", "Its runs, timed or not, include those on the perfect crystal, and any on an element, but not those behind its hull of competing phases."]}}